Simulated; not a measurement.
{"formula": "Ca3Cu3(PO4)4", "space_group": "P2_1/c", "property": "band gap", "method": {"name": "HSE06, without phonons or spin–orbit coupling", "program": "dft", "known_error": "In our tests on nine magnetic oxides of copper, HSE06's gap was always wider than the measured one, by 1.4 eV on average."}, "notes": ["The least direct gap is taken within one spin.", "Excitations within a partly filled d shell can absorb light far below this gap.", "Coordinates of k are in the reciprocal axes of the conventional cell.", "The remaining notes are on the crystal's structure and ground state.", "r²SCAN can choose the wrong magnetic order, or give one to a crystal that really has none."], "caution": "The crystal's structure or ground state is in some doubt; see the notes after the results.", "structure": {"cell": {"a": 8.914, "b": 4.893, "c": 16.543, "beta": 118.17}, "sites": [["Ca", "2a", 0, 0, 0], ["Ca", "4e", 0.3039, 0.0366, 0.2653], ["Cu", "2d", 0.5, 0, 0.5], ["Cu", "4e", 0.2049, 0.5288, 0.3803], ["P", "4e", 0.0359, 0.5167, 0.16], ["P", "4e", 0.4375, 0.51, 0.5938], ["O", "4e", 0.0327, 0.6717, 0.6433], ["O", "4e", 0.0925, 0.1435, 0.601], ["O", "4e", 0.1399, 0.5728, 0.8518], ["O", "4e", 0.1767, 0.0364, 0.7608], ["O", "4e", 0.2641, 0.5569, 0.5089], ["O", "4e", 0.4276, 0.1911, 0.9183], ["O", "4e", 0.4364, 0.599, 0.6808], ["O", "4e", 0.5025, 0.7098, 0.8998]], "relaxed_in": "r²SCAN", "starting_structure": "a measured one from the Crystallography Open Database"}, "values": {"band_gap_eV": 3.88, "gap_type": "indirect", "valence_top_at": "zone-boundary point k = (0, 0.5, 0)", "conduction_bottom_at": "zone-boundary point k = (0.5, 0, 0)", "least_direct_gap_eV": 3.99, "least_direct_gap_at": "zone-boundary point k = (0, 0.5, 0)", "sizes_of_the_largest_moments_within_atomic_spheres_μB": {"Cu": 0.78}}, "ground_state": {"method": "r²SCAN", "program": "dft", "energy_above_hull_meV_per_atom": 0, "band_gap_eV": 1.39, "magnetic_order": "ferrimagnetic", "kind_of_order_is_decided_in_this_method": false}, "notes_on_the_results": {"notes": ["Both edges belong to the minority spin.", "The remaining notes are on the crystal's structure and ground state.", "The magnetic order is undecided, since the lowest states are too close to rank with confidence."]}, "run_times": {"this_property": ["HSE06 single point with band energies (52 atoms, 18 k-points, bands at 8 k-points, spin-polarised): 2.3 min on 32 vCPUs (AMD EPYC)."]}}